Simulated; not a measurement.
{"formula": "HfNb2Mo", "space_group": "P4/mmm", "property": "electric field gradients and quadrupole couplings", "method": {"name": "r²SCAN", "program": "dft", "known_error": "In our tests on 74 crystals, 83 quadrupole couplings of various elements lay typically 10% from the measured ones, and within 25% four times in five, though small ones can be far off."}, "notes": ["The gradients are for atoms at rest. Vzz is the tensor's principal value of largest size. A coupling is the size of eQVzz/h, for the isotope's tabulated quadrupole moment Q (Stone, IAEA, INDC(NDS)-0833, 2021).", "Spin–orbit coupling is left out, which can move the gradients at and beside Hf. In our tests it moved some heavy elements' by next to nothing, and Bi's in Bi₂Se₃ by over half."], "caution": "Some of these results are doubtful; see the notes after them.", "values": {"sites": {"Hf": {"Vzz_1e21_V_per_m2": 2.24, "asymmetry": 0.0, "isotope": "177Hf", "quadrupole_coupling_size_MHz": 183, "highest_NQR_line_MHz": 39.2}, "Nb": {"Vzz_1e21_V_per_m2": 1.59, "asymmetry": 0.0, "Vzz_axis": "along c (towards a neighbouring Nb)", "isotope": "93Nb", "quadrupole_coupling_size_MHz": 12.3, "highest_NQR_line_MHz": 2.05}, "Mo": {"Vzz_1e21_V_per_m2": 0.74, "asymmetry": 0.0, "isotope": "95Mo", "quadrupole_coupling_size_MHz": 0.393, "highest_NQR_line_MHz": 0.118}}}, "structure": {"cell": {"a": 3.25, "c": 6.943}, "sites": [["Hf", "1a", 0, 0, 0], ["Nb", "2h", 0.5, 0.5, 0.2774], ["Mo", "1b", 0, 0, 0.5]], "relaxed_in": "r²SCAN", "starting_structure": "a calculated one from the Alexandria database"}, "ground_state": {"method": "r²SCAN", "program": "dft", "energy_above_hull_meV_per_atom": 58, "magnetic_order": "none"}, "notes_on_the_results": {"notes": ["By Löwdin's projections, Nb's d orbitals hold 4.34 electrons, and dxy + dx²−y² − (dxz + dyz)/2 − dz² is −0.03, with z along the axis of Vzz. These counts move charge from anions to cations, so they compare only between sites with like neighbours, and to about 0.03 electron. A positive imbalance makes Vzz more positive, but uneven p orbitals, which aren't counted, often outweigh it.", "At Hf and Mo, a coarser mesh of k-points may change the gradient by up to a quarter, or by 0.04 × 10²¹ V/m² where it is small.", "The remaining notes are on the crystal's structure and ground state.", "Another structure of this formula, one from Alexandria in space group Immm, lies 38 meV per atom below the crystal."]}, "run_times": {"this_property": ["r²SCAN single point with electric field gradients (4 atoms, 13,750 k-points): 17 s on 16 vCPUs (AMD EPYC).", "r²SCAN single point with electric field gradients (4 atoms, 5,184 k-points): 43 s on 4 vCPUs (Intel Xeon).", "r²SCAN single point (4 atoms, 2,800 k-points): 23 s on 4 vCPUs (Intel Xeon).", "Together these used 8.9 vCPU-minutes."]}}